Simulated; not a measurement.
{"material": "amorphous SiO₂/largely crystalline HfO₂ with an oxide layer of 50% Mo and 50% P", "family": "dipole layers between amorphous silica and largely crystalline hafnia", "design": {"dopant": "Mo", "codopant": "P", "share": 50}, "added_cations_1e14_per_cm2": {"Mo": 3.63, "P": 3.63}, "method": "Learned potentials made this structure. NEP89 quenched the two films, and PET-MAD relaxed them, and then, with every mass set to 25 u, melted the middle of the stack at 5000 K, held it at 3200 K for 4.5 ps, cooled it to 1400 K in 9 ps and then to 100 K, and relaxed it. r²SCAN at 500 eV (PAW, Γ point, dipole correction) then relaxed it for up to 12 steps, towards 0.12 eV/Å. Atoms tagged 0 stayed where the potentials put them, and those tagged 2 moved as one body. The undoped stacks' and crystalline oxides' values were calculated beforehand in the DFT code, with the same PAW files. A threshold shift is the vacuum step of a blank, which is the same stack with a layer of HfO₂, less this stack's. In trials with P alone, no chain of bonds joined the silica to the hafnia in 3 of 16 cells. The shift of such a cell is that of two separate faces with the oxide between them, and not of a bonded gate stack.", "check_against_measurements": "This method missed its check: for six elements, differences between mean shifts were 0.32 V off, where 0.25 was allowed and predicting no change gives 0.44. That supports a large change's direction, and not its size. The other quantities are unchecked. No measured shift was compared for Mo. No measured shift was compared for P.", "limits": "There is no silicon channel, gate metal or fixed charge, and the layer was put at the interface by hand. The potentials have no explicit long-range electrostatics. PET-MAD's energies favour large dipoles more than r²SCAN's do, so it probably exaggerates differences between layers. The slab's free faces can set its gap. The melt's height is fixed by an assumed volume for each oxide, which the added thickness mostly repeats.", "note": "This is one small glass. Its step scatters from glass to glass by 0.6 to 1.2 V, depending on the layer, so only the mean of many is a prediction. A state's shares are as the DFT code divides it among the atoms, and another division would give other shares.", "zero_of_the_shifts": "The blank only adds HfO₂ to HfO₂, which should shift nothing, yet its vacuum step lies 0.26 ± 0.05 V from that of the stack with no layer, for an unknown cause. So the zero of these shifts is unsure by about that much, and those from the blank were mostly more negative than the measured ones.", "threshold_shift_of_all_cells_V": {"mean": -0.335, "standard_error": 0.084, "cells": 124, "mean_from_the_stack_with_no_layer": -0.061}, "r2SCAN": {"vacuum_step_hafnia_less_silica_eV": -1.695, "slab_gap_eV": 1.973, "highest_filled_state_shares": {"O": 0.93, "Si": 0.01, "Hf": 0.0, "P": 0.05, "Mo": 0.01}, "lowest_empty_state_shares": {"O": 0.36, "Si": 0.0, "Hf": 0.04, "P": 0.01, "Mo": 0.6}, "threshold_shift_V": -0.249, "largest_force_left_eV_per_angstrom": 0.095, "dopants": {"Mo": {"effective_coordination_number": 3.82, "oxygen_bond_angstrom": 1.794, "share_of_its_oxygens_on_Si": 0.0, "share_of_its_oxygens_on_Hf": 0.53}, "P": {"effective_coordination_number": 3.86, "oxygen_bond_angstrom": 1.537, "share_of_its_oxygens_on_Si": 0.25, "share_of_its_oxygens_on_Hf": 0.44}}, "Si_O_Si_bridges": 45, "oxygens_on_one_Si": 6, "O_O_bonds": 0}, "structure_from_the_learned_potentials": {"cell_angstrom": [10.5, 10.5, 31.0], "elements": "O O O O O Si Si O Si Si Si Si O O O O O O Si O O O Si O Si Si O Si Si O O O O O O Si O O O O Si O O O O Si Si Si O O O Si Si Si O O O O O O O Si O O O Si O O Si Si O O Hf Hf O Hf Hf O Hf O O O O O Hf O O O O Hf O O Hf Hf Hf Hf Hf O Hf O O Hf Hf O O O O O O O O Hf O O Hf O Hf O O O O O Hf O O Hf O O O O O Hf O O O O Hf O Hf O O O Hf O O O O P Mo O O O O O O O O O O O O O Mo Mo O O P P P O Mo O O O", "tags": "111000101010110100111100010011000101110011101011010100111101110001110000212121122211121111122121111122212111222222222221211111122122211121121222111111111111111111111111111111", "positions_angstrom": [[7.746, 0.819, 10.099], [0.974, 7.836, 9.668], [8.766, 6.877, 15.194], [3.056, 2.138, 5.477], [9.836, 2.84, 7.769], [6.588, 8.017, 8.726], [0.632, 5.344, 12.917], [6.633, 6.939, 7.522], [2.546, 8.228, 9.438], [5.746, 5.693, 7.034], [8.676, 4.636, 11.468], [9.728, 3.36, 6.215], [9.415, 9.406, 10.584], [6.745, 2.182, 12.202], [7.892, 8.933, 8.572], [3.304, 0.909, 10.44], [4.562, 0.267, 6.644], [6.863, 2.815, 7.71], [6.131, 8.406, 11.641], [2.597, 3.44, 10.717], [8.913, 3.054, 11.052], [6.388, 7.543, 10.268], [1.737, 2.535, 6.31], [1.404, 1.349, 7.386], [3.181, 6.99, 6.89], [0.217, 6.409, 10.082], [0.522, 5.616, 8.719], [4.098, 9.515, 7.511], [8.959, 9.52, 12.153], [3.53, 0.081, 12.836], [2.936, 9.624, 8.662], [5.341, 8.984, 8.4], [10.031, 4.957, 6.34], [5.549, 1.591, 21.181], [1.696, 6.51, 6.488], [2.049, 1.904, 10.744], [3.188, 8.68, 10.866], [3.45, 5.908, 11.776], [3.284, 7.019, 8.524], [5.412, 4.876, 8.395], [3.846, 10.132, 11.297], [0.742, 1.695, 9.818], [10.365, 8.894, 16.008], [1.871, 3.975, 7.079], [7.047, 4.723, 11.645], [6.883, 3.196, 6.115], [3.136, 4.32, 11.998], [5.968, 3.468, 11.596], [3.531, 8.483, 6.388], [4.606, 3.754, 12.402], [0.426, 2.668, 5.355], [3.684, 7.044, 12.926], [5.512, 3.273, 8.51], [0.095, 1.511, 8.342], [9.182, 5.819, 10.419], [7.54, 8.753, 12.326], [0.882, 6.169, 11.541], [1.833, 4.267, 12.995], [6.562, 4.777, 5.985], [5.428, 9.832, 11.242], [8.848, 0.627, 12.438], [8.603, 10.126, 9.382], [9.449, 0.382, 8.244], [4.343, 6.039, 6.31], [8.344, 2.953, 5.507], [8.094, 1.674, 11.458], [5.581, 3.002, 10.081], [5.174, 7.626, 12.698], [0.892, 5.282, 7.18], [4.426, 1.811, 6.268], [4.299, 2.592, 7.691], [5.72, 2.302, 5.42], [7.405, 1.728, 25.215], [0.482, 2.952, 21.446], [2.152, 0.585, 25.635], [0.344, 7.816, 21.574], [3.904, 1.735, 25.215], [2.338, 1.548, 21.624], [7.56, 8.211, 21.466], [2.149, 5.838, 25.643], [0.402, 2.988, 23.636], [9.152, 8.278, 25.584], [0.557, 4.087, 19.842], [9.111, 6.939, 21.457], [3.871, 2.825, 21.562], [5.657, 0.584, 25.638], [10.205, 3.955, 16.989], [3.716, 9.285, 20.142], [2.193, 4.019, 22.045], [5.464, 10.416, 20.001], [7.459, 9.817, 20.169], [0.399, 5.513, 23.828], [3.9, 6.988, 25.213], [9.267, 0.275, 20.36], [9.152, 9.646, 24.106], [3.672, 7.965, 21.615], [7.568, 2.975, 21.528], [5.698, 4.091, 22.001], [0.625, 8.474, 17.871], [5.213, 6.565, 21.466], [9.15, 5.836, 25.645], [0.401, 1.731, 25.216], [5.653, 9.649, 24.11], [8.016, 1.993, 19.68], [5.652, 5.84, 25.642], [1.122, 6.673, 18.398], [9.384, 2.152, 14.972], [5.635, 9.223, 21.879], [7.404, 0.263, 23.817], [5.651, 3.026, 25.59], [9.153, 3.023, 25.598], [2.151, 9.652, 24.106], [2.149, 8.279, 25.578], [0.401, 8.239, 23.626], [7.402, 6.985, 25.215], [0.401, 0.266, 23.82], [9.152, 4.395, 24.123], [7.411, 2.986, 23.637], [5.648, 8.281, 25.584], [5.067, 6.305, 18.628], [3.903, 8.24, 23.626], [9.162, 4.078, 21.985], [1.195, 4.718, 18.131], [2.042, 9.361, 22.035], [0.355, 9.17, 19.978], [1.019, 8.782, 14.318], [9.214, 9.426, 21.972], [7.407, 8.235, 23.628], [3.901, 5.512, 23.829], [3.811, 1.028, 16.487], [3.905, 0.266, 23.822], [5.652, 4.4, 24.12], [2.154, 3.026, 25.59], [5.588, 8.838, 18.486], [9.123, 1.588, 21.817], [1.576, 0.165, 14.343], [0.4, 6.987, 25.212], [7.658, 9.429, 15.505], [2.042, 0.021, 20.317], [9.151, 0.58, 25.636], [2.074, 6.867, 21.319], [7.404, 5.512, 23.829], [2.149, 4.399, 24.119], [3.904, 2.988, 23.633], [7.775, 2.77, 17.231], [2.512, 3.139, 17.861], [4.172, 4.206, 19.961], [2.482, 1.077, 13.485], [5.554, 5.293, 20.218], [0.816, 1.497, 16.76], [0.461, 1.347, 19.99], [6.986, 7.124, 19.733], [2.533, 8.112, 13.212], [9.597, 4.841, 12.831], [9.172, 8.267, 18.065], [6.239, 0.972, 18.293], [2.198, 5.16, 16.251], [7.04, 4.401, 19.953], [0.953, 6.266, 14.281], [10.056, 8.8, 13.046], [3.549, 6.173, 14.391], [3.075, 2.209, 14.178], [9.711, 2.262, 16.6], [8.446, 8.143, 16.275], [2.105, 7.669, 15.892], [6.902, 7.161, 17.159], [7.588, 1.622, 18.217], [2.267, 6.272, 15.276], [6.162, 7.46, 18.444], [3.582, 1.163, 19.298], [2.669, 1.361, 17.641], [1.872, 10.145, 18.158], [1.551, 1.481, 12.252], [8.859, 0.741, 17.838]]}, "structure_after_r2SCAN": {"cell_angstrom": [10.5, 10.5, 31.0], "elements": "O O O O O Si Si O Si Si Si Si O O O O O O Si O O O Si O Si Si O Si Si O O O O O O Si O O O O Si O O O O Si Si Si O O O Si Si Si O O O O O O O Si O O O Si O O Si Si O O Hf Hf O Hf Hf O Hf O O O O O Hf O O O O Hf O O Hf Hf Hf Hf Hf O Hf O O Hf Hf O O O O O O O O Hf O O Hf O Hf O O O O O Hf O O Hf O O O O O Hf O O O O Hf O Hf O O O Hf O O O O P Mo O O O O O O O O O O O O O Mo Mo O O P P P O Mo O O O", "tags": "111000101010110100111100010011000101110011101011010100111101110001110000212121122211121111122121111122212111222222222221211111122122211121121222111111111111111111111111111111", "positions_angstrom": [[7.765, 0.753, 10.126], [1.013, 7.793, 9.749], [8.796, 6.59, 15.009], [3.056, 2.138, 5.477], [9.836, 2.84, 7.769], [6.588, 8.017, 8.726], [0.714, 5.184, 12.909], [6.633, 6.939, 7.522], [2.565, 8.22, 9.451], [5.746, 5.693, 7.034], [8.732, 4.541, 11.494], [9.728, 3.36, 6.215], [9.473, 9.355, 10.545], [6.798, 2.085, 12.211], [7.892, 8.933, 8.572], [3.364, 0.837, 10.481], [4.562, 0.267, 6.644], [6.863, 2.815, 7.71], [6.195, 8.321, 11.667], [2.645, 3.352, 10.708], [8.968, 2.962, 11.065], [6.406, 7.506, 10.259], [1.737, 2.535, 6.31], [1.404, 1.349, 7.386], [3.181, 6.99, 6.89], [0.268, 6.348, 10.121], [0.522, 5.616, 8.719], [4.098, 9.515, 7.511], [9.04, 9.42, 12.121], [3.565, -0.001, 12.881], [2.936, 9.624, 8.662], [5.341, 8.984, 8.4], [10.031, 4.957, 6.34], [5.725, 0.943, 21.163], [1.696, 6.51, 6.488], [2.089, 1.816, 10.754], [3.239, 8.634, 10.874], [3.557, 5.784, 11.798], [3.284, 7.019, 8.524], [5.412, 4.876, 8.395], [3.903, 10.064, 11.344], [0.776, 1.635, 9.822], [10.42, 8.519, 15.982], [1.871, 3.975, 7.079], [7.106, 4.624, 11.686], [6.883, 3.196, 6.115], [3.213, 4.2, 11.994], [6.025, 3.371, 11.608], [3.531, 8.483, 6.388], [4.653, 3.593, 12.426], [0.426, 2.668, 5.355], [3.8, 6.891, 12.974], [5.512, 3.273, 8.51], [0.095, 1.511, 8.342], [9.239, 5.756, 10.483], [7.626, 8.649, 12.315], [0.982, 6.015, 11.54], [1.927, 4.125, 13.005], [6.562, 4.777, 5.985], [5.482, 9.754, 11.325], [8.916, 0.521, 12.439], [8.631, 10.098, 9.378], [9.449, 0.382, 8.244], [4.343, 6.039, 6.31], [8.344, 2.953, 5.507], [8.152, 1.584, 11.482], [5.621, 2.978, 10.079], [5.278, 7.495, 12.73], [0.892, 5.282, 7.18], [4.426, 1.811, 6.268], [4.299, 2.592, 7.691], [5.72, 2.302, 5.42], [7.556, 1.03, 25.196], [0.627, 2.357, 21.409], [2.303, -0.113, 25.615], [0.519, 7.184, 21.526], [4.055, 1.037, 25.195], [2.495, 0.897, 21.643], [7.732, 7.534, 21.438], [2.3, 5.14, 25.623], [0.552, 2.29, 23.616], [9.303, 7.58, 25.564], [0.759, 3.478, 19.781], [9.291, 6.291, 21.412], [4.02, 2.173, 21.523], [5.808, -0.114, 25.618], [10.311, 3.477, 16.986], [3.869, 8.716, 20.13], [2.352, 3.375, 22.01], [5.643, 9.774, 19.979], [7.619, 9.153, 20.151], [0.55, 4.815, 23.808], [4.051, 6.29, 25.193], [9.41, -0.361, 20.363], [9.303, 8.948, 24.086], [3.836, 7.343, 21.579], [7.691, 2.316, 21.512], [5.826, 3.429, 21.989], [0.777, 7.954, 17.814], [5.357, 5.904, 21.423], [9.3, 5.138, 25.626], [0.552, 1.033, 25.196], [5.804, 8.951, 24.09], [8.146, 1.356, 19.68], [5.802, 5.142, 25.622], [1.251, 6.152, 18.393], [9.537, 1.656, 14.986], [5.794, 8.548, 21.85], [7.555, -0.435, 23.798], [5.802, 2.328, 25.57], [9.304, 2.325, 25.578], [2.302, 8.954, 24.086], [2.3, 7.581, 25.559], [0.552, 7.541, 23.606], [7.553, 6.287, 25.195], [0.552, -0.432, 23.8], [9.302, 3.697, 24.103], [7.562, 2.288, 23.617], [5.799, 7.583, 25.565], [5.255, 5.637, 18.563], [4.053, 7.542, 23.606], [9.318, 3.411, 21.955], [1.332, 4.208, 18.086], [2.193, 8.705, 22.01], [0.518, 8.576, 19.951], [1.054, 8.541, 14.297], [9.374, 8.757, 21.952], [7.558, 7.537, 23.608], [4.052, 4.814, 23.81], [3.914, 0.471, 16.477], [4.056, -0.432, 23.802], [5.803, 3.702, 24.1], [2.305, 2.328, 25.57], [5.724, 8.167, 18.499], [9.206, 0.908, 21.826], [1.538, -0.063, 14.279], [0.551, 6.289, 25.192], [7.636, 9.034, 15.698], [2.19, -0.576, 20.307], [9.302, -0.118, 25.616], [2.252, 6.241, 21.259], [7.555, 4.814, 23.809], [2.3, 3.701, 24.099], [4.055, 2.29, 23.613], [7.896, 2.193, 17.266], [2.69, 2.658, 17.764], [4.328, 3.544, 19.914], [2.459, 0.928, 13.529], [5.695, 4.634, 20.176], [0.936, 1.018, 16.834], [0.591, 0.746, 20.023], [7.16, 6.467, 19.697], [2.651, 7.96, 13.258], [9.681, 4.696, 12.842], [9.334, 7.689, 18.018], [6.397, 0.339, 18.274], [2.251, 4.831, 16.168], [7.211, 3.78, 19.972], [1.047, 6.103, 14.276], [10.147, 8.658, 12.976], [3.646, 5.988, 14.418], [2.981, 2.014, 14.34], [9.829, 1.77, 16.617], [8.536, 7.712, 16.257], [2.186, 7.38, 15.978], [7.087, 6.568, 17.121], [7.739, 1.007, 18.211], [2.351, 6.017, 15.288], [6.336, 6.805, 18.411], [3.707, 0.656, 19.308], [2.806, 0.865, 17.648], [2.003, 9.632, 18.143], [1.594, 1.393, 12.267], [9.021, 0.174, 17.819]]}, "run_times": ["melt and quench of 2 cells with the learned potential PET-MAD, 64 runs (174 atoms): 2,265 to 5,448 s each on 4 vCPUs (AMD EPYC, Intel Xeon).", "r²SCAN relaxation, 127 runs (174 atoms): 117 to 1,138 s each on 16 vCPUs (AMD EPYC, Intel Xeon).", "HSE06 single point, 4 runs (174 atoms): 547 to 857 s each on 16 vCPUs (AMD EPYC)."]}